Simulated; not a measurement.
{"formula": "LaPd4Al8", "space_group": "I4/mmm", "property": "optical response and colour of a metal", "method": {"name": "r²SCAN", "program": "dft", "known_error": "In our tests on 21 metals, its reflectance near 633 nm missed the measured one by 4 percentage points in the median, but by 19 to 28 in copper, TiN and AuAl₂, and in an earlier test by 38 in VN."}, "notes": ["The spectrum is that of independent particles, without local fields or spin–orbit coupling. The free electrons' damping isn't calculated, but taken as 0.1 eV. The transitions between bands are smeared by 0.1 eV, and their lifetimes, which would smooth peaks and dips, are left out.", "A reflectance is a flat surface's at normal incidence, and the colour is that of its mirror reflection in daylight. They and ε are means over polarisations. The film is free-standing and has that mean ε, and the sunlight is AM1.5G. The sphere is far smaller than the wavelength, and a value for a range is a mean over photon energy.", "r²SCAN misplaces the f levels of La, so the transitions from or to them are unreliable.", "The lowest plasmon is taken as the first energy at which ε₁ rises through zero with an ε₂ under 2, or under 5 if that zero is sharp. The strongest peak of energy loss can lie far higher. Over 8 eV ε₁ often grazes zero, so the plasmon can be many eV wide, and another zero could have counted. Its energy hasn't been tested against measurement."], "values": {"unscreened_plasma_energy_of_free_electrons_eV": 4.48, "least_unscreened_plasma_energy_over_polarisations_eV": 4.13, "polarisation_of_plasmon_and_onset": "across c", "lowest_plasmon_eV": 15.16, "interband_onset_eV": null, "reflectance_percent": {"450 nm": 51, "550 nm": 54, "633 nm": 57, "650 nm": 57}, "permittivity_at_633_nm": {"ε1": -2.9, "ε2": 20}, "interband_ε2": {"0.5 eV": 57, "0.75 eV": 33, "1 eV": 31, "1.25 eV": 29, "1.5 eV": 26, "2 eV": 20, "3 eV": 15, "5 eV": 8.4}, "plasmonic_quality_−ε1/ε2_at_633_nm": 0.14, "colour_CIELAB": {"L*": 79, "a*": 2, "b*": 3, "C*": 4}, "sunlight_absorbed_by_an_opaque_piece_percent": 40, "daylight_through_a_10_nm_film_percent": 25, "width_of_hyperbolic_range_eV": 0.0, "absorption_of_a_small_sphere_in_water_um2_per_um3": {"400 to 700 nm": 16, "700 to 1350 nm": 5.1}, "mean_interband_ε2_from_800_to_2500_nm": 33}, "structure": {"cell": {"a": 8.914, "c": 5.4}, "sites": [["La", "2a", 0, 0, 0], ["Pd", "8f", 0.25, 0.25, 0.25], ["Al", "8i", 0.3504, 0, 0], ["Al", "8j", 0.2753, 0.5, 0]], "relaxed_in": "r²SCAN", "starting_structure": "a calculated one from the Alexandria database"}, "ground_state": {"method": "r²SCAN", "program": "dft", "energy_above_hull_meV_per_atom": 37, "magnetic_order": "none"}, "notes_on_the_results": {"notes": ["The free electrons' plasma energy is 4.48 eV (4.7 across c and 4.1 along c). The plasmon is given for light polarised across c, where the crystal conducts best. With the transitions between bands, the lowest plasmon lies at 15.16 eV, where that polarisation's ε₁ rises through zero and ε₂, with the free electrons' part, is 0.75.", "For light polarised across c, the ε₂ of the transitions between bands is already over 1 at 0.3 eV, the lowest energy that is looked at, so no onset is given. A clear window, in which it stays under 1 just above the plasmon, is looked for only where the plasmon lies under 5 eV.", "At 633 nm, depending on the polarisation, it reflects 58% across c and 55% along c, a contrast of 2 points by the unrounded values.", "The absorption of a small sphere of it in water has no strong, clear peak between 0.5 and 5 eV, but rises to 63 μm² per μm³ by 5 eV. The sphere's plasmon needs ε₁ near −3.5 and a small ε₂.", "From 2.26 eV to 2.69 eV, ε₁ is negative for one polarisation and positive for another, and that is the widest of several such stretches. But to count as hyperbolic it has to be larger in size than ε₂ in both, and no such range is 0.05 eV wide. Within that stretch it comes nearest at 2.44 eV, where ε is −2.8 + 16i across c and 2.4 + 15i along c."]}, "run_times": {"this_property": ["r²SCAN single point with independent-particle optics (13 atoms, 320 k-points, 80-point k-mesh for the optics, 152 bands, k·p interpolation between the k-points): 67 s on 4 vCPUs (AMD EPYC)."]}}